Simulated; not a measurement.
{"material": "MgAu on α-Ga₂O₃(0001)", "family": "contacts to zinc oxide and gallium oxide", "design": {"semiconductor": "alpha-Ga2O3", "face": "(0001)", "contact": "MgAu"}, "name": "MgAu on α-Ga₂O₃(0001)", "semiconductor": "alpha-Ga2O3", "semiconductor_face": "(0001)", "contact": "MgAu", "contact_structure": "relaxed from COD 1510230", "contact_space_group": "Pm-3m", "spin": "none, so any magnetic order is left out", "terminating_element": null, "segregated_element": null, "method": "Periodic cells of alternating semiconductor and contact, each with two interfaces and its own orientation of the contact, which takes the strain. The learned potential PET-MAD chose each cell's endings and arrangement. Our DFT code then relaxed all but the semiconductor's middle in r²SCAN (PAW, 480 eV). A barrier joins r²SCAN's Fermi level to the bulk's HSE06 band edges through the electrostatic potential in that middle, with spin–orbit coupling in the valence edge. It and the interface energy are means of the cell's two interfaces. The interface energy is against the bulk semiconductor and the strained contact, whose strain energy is the learned potential's, at the chemical potentials given, which are in the middle of any range that is left free, and against the pure element for any added atoms. That with no reservoir has each cell at the potentials that favour it least, of those that the two crystals allow. A relaxation has settled once its forces are under 0.12 eV/Å and the next step promises under 0.03 eV, or once they are under 0.35 eV/Å and two steps have gained under 0.03 eV.", "check_against_measurements": {"summary": "This method failed its comparison with measurements on such contacts. Against published electron barriers of 28 contacts on ZnO and β-Ga₂O₃, it was 0.57 eV off (root mean square), and 0.28 eV too low on average. The difference between two contacts was 0.75 eV off, which is worse than the 0.25 eV of predicting none, as it makes barriers vary with the metal far more than measured ones do. Compounds and interface energies are unchecked. That comparison came before the search was made to favour stoichiometric faces, and a rerun of most of its cases was still worse than predicting none. The calculated gaps of ZnO and β-Ga₂O₃ are only 2.50 and 4.19 eV, against a measured 3.35 (as quoted in Allen's thesis, University of Canterbury, 2008) and 4.88 (as quoted by Mock et al., Physical Review B 96, 245205, 2017), so hole barriers are probably too low. So these values are this method's, and aren't known to be a real contact's.", "properties": {}}, "notes": ["every interface is clean and at 0 K; the search lets the outer 3 to 4 Å of each crystal mix, which for a reactive metal can take up most or all of the contact, as that may be only 11 Å thick", "the search is short and can miss the lowest arrangement, and the barriers have no image lowering or band bending", "the k-mesh is shifted to leave out the zone's centre, so states at a band's very edge aren't sampled; a negative barrier means that the Fermi level lies in the band, and its size is rough", "VASP supplied the band edges' small steps from the k-mesh to the true extrema, and the spin–orbit shift", "in choosing the cells, any more or less O than a stoichiometric face has was priced at whichever end of the semiconductor's range of chemical potentials favours it least"], "caution": "Some of these results are doubtful; see the notes after them.", "electron_barrier_eV": 0.22, "hole_barrier_eV": 4.4, "hse06_band_gap_eV": 4.62, "interface_energy_J_per_m2": -3.11, "interface_energy_with_no_reservoir_J_per_m2": -0.51, "values_are": "means over the cells", "cells_without_a_result": 0, "barrier_standard_error_eV": 0.37, "barrier_standard_error_is": "from the difference between a cell's two interfaces", "chemical_potentials_against_the_elements_eV": {"Ga": -2.59, "O": -1.72, "Mg": -0.61, "Au": -0.61}, "cells": [{"contact_face": "(111)", "contact_strains_percent": [-6.7, -6.7], "area_angstrom2": 64.5, "formula": "Au24Ga54Mg30O91", "electron_barrier_eV": 0.22, "hole_barrier_eV": 4.4, "interface_energy_J_per_m2": -3.11, "rough_electron_barriers_at_the_semiconductors_upper_and_lower_faces_from_the_field_in_its_middle_eV": [-0.15, 0.6], "depth_of_the_deepest_atom_whose_bonding_differs_from_the_bulks_angstrom": 3.5, "k_mesh": [4, 4, 1], "largest_force_eV_per_angstrom": 0.117, "relaxation_settled": true, "thickest_mixed_layer_angstrom": 2.9, "contact_atoms": 54, "contact_atoms_over_3.6_angstrom_from_the_semiconductors": 33, "structure_from_the_learned_potential": {"lattice_angstrom": [[0.0, 8.633, 0.0], [-7.476, -4.317, 0.0], [0.548, 1.714, 37.096]], "species": ["Au", "Au", "Au", "Au", "Mg", "Mg", "Au", "Au", "Au", "Au", "O", "Mg", "Mg", "Mg", "Mg", "Mg", "Mg", "O", "O", "O", "O", "O", "O", "O", "O", "O", "Mg", "Ga", "Ga", "Ga", "Ga", "Ga", "Ga", "O", "O", "O", "O", "O", "O", "O", "O", "O", "Ga", "Ga", "Ga", "Ga", "Ga", "Ga", "O", "O", "O", "O", "O", "O", "O", "O", "O", "Ga", "Ga", "Ga", "Ga", "Ga", "Ga", "O", "O", "O", "O", "O", "O", "O", "O", "O", "Ga", "Ga", "Ga", "Ga", "Ga", "Ga", "O", "O", "O", "O", "O", "O", "O", "O", "O", "Ga", "Ga", "Ga", "Ga", "Ga", "Ga", "O", "O", "O", "O", "O", "O", "O", "O", "O", "Ga", "Ga", "Ga", "Ga", "Ga", "Ga", "O", "O", "O", "O", "O", "O", "O", "O", "O", "Ga", "Ga", "Ga", "Ga", "Ga", "Ga", "O", "O", "O", "O", "O", "O", "O", "O", "O", "Ga", "Ga", "Ga", "Ga", "Ga", "Ga", "O", "O", "O", "O", "O", "O", "O", "O", "O", "Ga", "Ga", "Ga", "Ga", "Ga", "Ga", "Mg", "O", "O", "O", "O", "O", "O", "O", "O", "O", "Mg", "Mg", "Mg", "Mg", "Mg", "Mg", "Au", "Au", "Au", "Au", "Au", "Mg", "Au", "Mg", "Au", "Au", "Mg", "Mg", "Mg", "Mg", "Au", "Au", "Au", "Au", "Mg", "Mg", "Mg", "Mg", "Au", "Au", "Au", "Au", "Mg", "Mg", "Mg", "Mg"], "cartesian_positions_angstrom": [[-1.582, 0.428, -14.223], [-1.992, 4.746, -14.723], [-4.919, -1.004, -13.014], [-4.38, 4.782, -12.973], [-7.222, 3.558, -12.48], [-4.929, 1.648, -12.638], [-2.451, 2.619, -12.8], [-0.119, 4.586, -12.706], [-7.22, -2.455, -12.317], [-2.24, -1.873, -12.466], [-6.034, 2.549, -11.347], [-2.468, 4.441, -10.785], [-2.377, 1.238, -10.415], [-5.015, -2.731, -10.457], [-7.43, 1.587, -10.321], [-5.082, 2.875, -9.649], [0.018, 2.869, -9.647], [-0.974, 4.469, -9.368], [-3.387, 5.6, -9.312], [-3.159, 2.932, -9.495], [-5.793, 4.566, -9.071], [-0.662, 7.145, -8.98], [-3.333, 0.237, -9.027], [-1.01, 1.388, -8.987], [-5.643, -1.5, -9.052], [-6.029, 1.357, -8.903], [-2.533, 7.158, -8.561], [-7.437, 4.364, -8.191], [-2.504, 4.236, -8.196], [-5.003, 0.017, -8.165], [-2.469, 1.375, -7.609], [-5.033, 5.728, -7.691], [-7.408, 1.521, -7.562], [-1.73, 5.673, -6.899], [-4.068, -1.403, -6.949], [-1.562, -0.083, -6.786], [-3.994, 4.3, -6.846], [-1.741, 2.996, -6.836], [-6.725, -2.987, -6.759], [-6.499, -0.016, -6.735], [-6.677, 3.048, -6.709], [-4.206, 1.324, -6.746], [0.004, 2.873, -5.905], [-2.497, -1.46, -5.8], [-4.954, 2.894, -5.899], [-5.01, 0.045, -5.304], [-7.451, -4.319, -5.33], [-2.492, 4.295, -5.353], [-3.274, -0.136, -4.51], [-0.768, 1.563, -4.533], [-3.456, 2.871, -4.529], [-5.718, 4.202, -4.505], [-3.243, 5.855, -4.531], [-5.935, -1.437, -4.525], [-0.762, 4.198, -4.544], [-5.748, 1.585, -4.492], [-0.974, 7.195, -4.505], [-2.492, 1.439, -3.657], [-4.984, -2.878, -3.657], [0.0, 5.755, -3.657], [0.0, 2.878, -3.064], [-2.492, -1.439, -3.064], [-4.984, 2.878, -3.064], [-6.72, 0.128, -2.24], [-1.736, 2.75, -2.24], [-6.498, -2.878, -2.24], [-1.736, 0.128, -2.24], [-4.228, -1.567, -2.24], [-1.513, 5.755, -2.24], [-4.228, 4.445, -2.24], [-6.72, 2.75, -2.24], [-4.005, 1.439, -2.24], [-4.984, 0.0, -1.417], [-7.476, -4.316, -1.417], [-2.492, 4.316, -1.417], [-2.492, 1.439, -0.823], [-4.984, 5.755, -0.823], [-7.476, 1.439, -0.823], [-0.757, 1.311, 0.0], [-5.741, -1.311, 0.0], [-0.979, 4.316, 0.0], [-3.249, 5.627, 0.0], [-0.757, 7.322, 0.0], [-3.471, 0.0, 0.0], [-5.741, 1.311, 0.0], [-3.249, 3.006, 0.0], [-5.963, 4.316, 0.0], [0.0, 2.878, 0.823], [-2.492, -1.439, 0.823], [-4.984, 2.878, 0.823], [-4.984, 0.0, 1.417], [-7.476, -4.316, 1.417], [-2.492, 4.316, 1.417], [-4.228, 1.567, 2.24], [-6.72, -0.128, 2.24], [-4.005, -1.439, 2.24], [-6.72, -2.75, 2.24], [-1.736, -0.128, 2.24], [-6.498, 2.878, 2.24], [-1.736, 5.884, 2.24], [-4.228, 4.188, 2.24], [-1.513, 2.878, 2.24], [-2.492, 1.439, 3.064], [-4.984, -2.878, 3.064], [0.0, 5.755, 3.064], [0.0, 2.878, 3.657], [-2.492, -1.439, 3.657], [-4.984, 2.878, 3.657], [-5.745, -1.574, 4.504], [-3.243, 0.129, 4.509], [-5.967, 1.451, 4.506], [-0.763, 7.066, 4.524], [-5.736, 4.438, 4.524], [-0.975, 1.442, 4.522], [-3.256, 2.74, 4.512], [-0.752, 4.443, 4.505], [-3.472, 5.764, 4.508], [-4.989, 0.002, 5.237], [-7.475, -4.316, 5.309], [-2.492, 4.314, 5.294], [-2.478, 1.43, 5.906], [-4.991, -2.864, 5.897], [-0.008, 5.75, 5.899], [-6.507, -0.011, 6.742], [-4.002, 4.34, 6.747], [-4.202, -1.304, 6.746], [-4.239, 1.328, 6.743], [-1.749, 2.993, 6.759], [-1.723, 5.612, 6.761], [-6.712, -3.008, 6.78], [-6.726, 2.989, 6.784], [-1.537, -0.013, 6.804], [-4.97, 2.913, 7.489], [-0.016, 2.874, 7.588], [-2.485, 7.147, 7.586], [-4.982, 0.009, 8.003], [-2.502, 4.301, 8.144], [-0.017, 8.622, 8.16], [-5.734, 4.199, 8.992], [-0.794, 4.147, 9.001], [-0.747, 1.547, 9.02], [-3.252, 5.864, 8.999], [-3.481, 2.859, 9.009], [-5.905, -1.354, 9.051], [-0.973, 7.195, 9.059], [-3.378, -0.046, 9.154], [-5.773, 1.462, 9.144], [-4.99, -2.851, 9.86], [-0.085, 5.676, 9.889], [-2.447, 1.462, 9.916], [-5.006, 2.915, 10.263], [-0.062, 2.843, 10.46], [-2.459, 7.17, 10.462], [-4.993, 0.025, 10.691], [-6.491, -2.812, 11.234], [-4.152, -1.622, 11.241], [-1.494, 5.803, 11.31], [-6.825, 0.05, 11.298], [-1.834, 0.073, 11.348], [-1.717, 2.64, 11.339], [-4.332, 4.323, 11.44], [-6.558, 2.738, 11.501], [-4.15, 1.59, 11.477], [-0.018, 0.043, 11.974], [-2.476, 4.288, 12.003], [-5.024, -2.706, 12.558], [-7.481, 1.349, 12.609], [-2.591, 1.297, 12.676], [-5.005, 2.907, 12.767], [-6.12, 4.485, 14.606], [-0.977, 7.223, 14.819], [-3.402, 5.86, 14.758], [-3.304, 3.039, 14.73], [-0.725, 4.385, 14.867], [-5.872, -1.45, 15.375], [-3.546, 0.067, 15.231], [-5.864, 1.737, 15.509], [-0.967, 1.579, 15.083], [-4.594, 4.244, 17.019], [-3.242, 6.622, 17.43], [-7.648, 4.178, 17.215], [-2.931, 1.981, 17.284], [-7.641, 0.015, 17.541], [-2.285, -0.038, 18.971], [-6.135, -2.213, 17.988], [-2.404, 4.314, 18.936], [-5.943, 2.095, 18.192], [-5.317, 4.416, 19.777], [-0.671, 6.55, 19.772], [-5.254, -0.181, 19.545], [-0.716, 2.009, 19.895], [-3.553, 6.498, 20.442], [-7.091, 4.295, 21.803], [-3.715, 2.09, 20.114], [-7.468, -0.043, 21.218], [-5.7, 1.906, 21.958], [-2.854, 4.113, 21.74], [-5.697, -1.916, 22.106], [-2.761, 0.207, 21.912]]}, "structure_relaxed_in_r2scan": {"lattice_angstrom": [[0.0, 8.633, 0.0], [-7.476, -4.317, 0.0], [0.479, 1.581, 37.009]], "species": ["Au", "Au", "Au", "Au", "Mg", "Mg", "Au", "Au", "Au", "Au", "O", "Mg", "Mg", "Mg", "Mg", "Mg", "Mg", "O", "O", "O", "O", "O", "O", "O", "O", "O", "Mg", "Ga", "Ga", "Ga", "Ga", "Ga", "Ga", "O", "O", "O", "O", "O", "O", "O", "O", "O", "Ga", "Ga", "Ga", "Ga", "Ga", "Ga", "O", "O", "O", "O", "O", "O", "O", "O", "O", "Ga", "Ga", "Ga", "Ga", "Ga", "Ga", "O", "O", "O", "O", "O", "O", "O", "O", "O", "Ga", "Ga", "Ga", "Ga", "Ga", "Ga", "O", "O", "O", "O", "O", "O", "O", "O", "O", "Ga", "Ga", "Ga", "Ga", "Ga", "Ga", "O", "O", "O", "O", "O", "O", "O", "O", "O", "Ga", "Ga", "Ga", "Ga", "Ga", "Ga", "O", "O", "O", "O", "O", "O", "O", "O", "O", "Ga", "Ga", "Ga", "Ga", "Ga", "Ga", "O", "O", "O", "O", "O", "O", "O", "O", "O", "Ga", "Ga", "Ga", "Ga", "Ga", "Ga", "O", "O", "O", "O", "O", "O", "O", "O", "O", "Ga", "Ga", "Ga", "Ga", "Ga", "Ga", "Mg", "O", "O", "O", "O", "O", "O", "O", "O", "O", "Mg", "Mg", "Mg", "Mg", "Mg", "Mg", "Au", "Au", "Au", "Au", "Au", "Mg", "Au", "Mg", "Au", "Au", "Mg", "Mg", "Mg", "Mg", "Au", "Au", "Au", "Au", "Mg", "Mg", "Mg", "Mg", "Au", "Au", "Au", "Au", "Mg", "Mg", "Mg", "Mg"], "cartesian_positions_angstrom": [[-1.545, 0.558, -14.168], [-1.909, 4.951, -14.58], [-5.008, -1.195, -13.08], [-4.242, 4.745, -12.858], [-7.062, 3.305, -12.661], [-4.781, 1.349, -12.417], [-2.456, 2.592, -12.504], [-0.132, 4.411, -12.542], [-7.222, -2.666, -12.235], [-2.202, -1.74, -12.251], [-5.948, 2.435, -11.342], [-2.434, 4.565, -10.69], [-2.055, 0.57, -10.628], [-5.029, -2.732, -10.444], [-7.419, 1.612, -10.324], [-5.013, 2.845, -9.669], [-0.054, 2.868, -9.736], [-0.968, 4.496, -9.226], [-3.431, 5.6, -9.166], [-3.196, 2.858, -9.038], [-5.778, 4.511, -9.02], [-0.677, 7.138, -8.949], [-3.342, 0.156, -9.096], [-0.997, 1.326, -9.053], [-5.72, -1.533, -9.012], [-6.018, 1.366, -8.883], [-2.528, 7.154, -8.445], [-7.439, 4.36, -8.176], [-2.498, 4.276, -8.057], [-5.01, -0.006, -8.209], [-2.533, 1.471, -7.823], [-5.033, 5.718, -7.697], [-7.419, 1.495, -7.592], [-1.733, 5.712, -6.82], [-4.111, -1.385, -6.88], [-1.603, -0.036, -6.802], [-4.009, 4.348, -6.698], [-1.737, 3.006, -6.731], [-6.731, -3.002, -6.723], [-6.521, -0.015, -6.702], [-6.698, 3.026, -6.669], [-4.216, 1.3, -6.729], [-0.014, 2.868, -5.912], [-2.493, -1.405, -5.781], [-4.957, 2.872, -5.916], [-5.012, 0.037, -5.352], [-7.45, -4.312, -5.343], [-2.505, 4.298, -5.304], [-3.284, -0.132, -4.47], [-0.758, 1.559, -4.485], [-3.47, 2.874, -4.468], [-5.733, 4.195, -4.46], [-3.231, 5.88, -4.472], [-5.942, -1.433, -4.496], [-0.774, 4.199, -4.479], [-5.743, 1.571, -4.464], [-0.977, 7.216, -4.467], [-2.492, 1.439, -3.657], [-4.984, -2.878, -3.657], [0.0, 5.755, -3.657], [0.0, 2.878, -3.064], [-2.492, -1.439, -3.064], [-4.984, 2.878, -3.064], [-6.72, 0.128, -2.24], [-1.736, 2.75, -2.24], [-6.498, -2.878, -2.24], [-1.736, 0.128, -2.24], [-4.228, -1.567, -2.24], [-1.513, 5.755, -2.24], [-4.228, 4.445, -2.24], [-6.72, 2.75, -2.24], [-4.005, 1.439, -2.24], [-4.984, 0.0, -1.417], [-7.476, -4.316, -1.417], [-2.492, 4.316, -1.417], [-2.492, 1.439, -0.823], [-4.984, 5.755, -0.823], [-7.476, 1.439, -0.823], [-0.757, 1.311, 0.0], [-5.741, -1.311, 0.0], [-0.979, 4.316, 0.0], [-3.249, 5.627, 0.0], [-0.757, 7.322, 0.0], [-3.471, 0.0, 0.0], [-5.741, 1.311, 0.0], [-3.249, 3.006, 0.0], [-5.963, 4.316, 0.0], [0.0, 2.878, 0.823], [-2.492, -1.439, 0.823], [-4.984, 2.878, 0.823], [-4.984, 0.0, 1.417], [-7.476, -4.316, 1.417], [-2.492, 4.316, 1.417], [-4.228, 1.567, 2.24], [-6.72, -0.128, 2.24], [-4.005, -1.439, 2.24], [-6.72, -2.75, 2.24], [-1.736, -0.128, 2.24], [-6.498, 2.878, 2.24], [-1.736, 5.884, 2.24], [-4.228, 4.188, 2.24], [-1.513, 2.878, 2.24], [-2.492, 1.439, 3.064], [-4.984, -2.878, 3.064], [0.0, 5.755, 3.064], [0.0, 2.878, 3.657], [-2.492, -1.439, 3.657], [-4.984, 2.878, 3.657], [-5.74, -1.572, 4.475], [-3.242, 0.132, 4.478], [-5.969, 1.442, 4.474], [-0.758, 7.069, 4.493], [-5.744, 4.441, 4.492], [-0.976, 1.432, 4.495], [-3.248, 2.746, 4.481], [-0.758, 4.445, 4.479], [-3.474, 5.756, 4.479], [-4.984, 0.002, 5.241], [-7.474, -4.32, 5.326], [-2.492, 4.314, 5.31], [-2.473, 1.432, 5.912], [-4.99, -2.87, 5.904], [-0.015, 5.747, 5.906], [-6.503, -0.022, 6.698], [-4.001, 4.324, 6.704], [-4.195, -1.305, 6.705], [-4.244, 1.324, 6.693], [-1.733, 3.0, 6.724], [-1.736, 5.621, 6.731], [-6.721, -3.005, 6.742], [-6.722, 2.987, 6.744], [-1.534, -0.021, 6.77], [-4.969, 2.902, 7.497], [-0.006, 2.873, 7.614], [-2.493, 7.154, 7.624], [-4.982, -0.003, 7.985], [-2.489, 4.299, 8.157], [-0.025, 8.62, 8.174], [-5.738, 4.186, 8.942], [-0.775, 4.162, 8.971], [-0.762, 1.551, 8.98], [-3.253, 5.851, 8.973], [-3.478, 2.848, 8.947], [-5.893, -1.385, 8.998], [-0.976, 7.179, 9.025], [-3.362, -0.066, 9.079], [-5.759, 1.467, 9.056], [-4.988, -2.886, 9.891], [-0.051, 5.689, 9.927], [-2.46, 1.448, 9.942], [-4.996, 2.912, 10.233], [-0.071, 2.83, 10.479], [-2.439, 7.138, 10.5], [-4.976, 0.004, 10.654], [-6.498, -2.84, 11.196], [-4.156, -1.638, 11.204], [-1.488, 5.754, 11.29], [-6.799, 0.043, 11.249], [-1.812, 0.073, 11.293], [-1.729, 2.655, 11.296], [-4.333, 4.327, 11.36], [-6.572, 2.692, 11.39], [-4.103, 1.58, 11.36], [-0.005, 0.009, 12.031], [-2.497, 4.272, 12.079], [-5.051, -2.675, 12.586], [-7.468, 1.295, 12.646], [-2.593, 1.253, 12.701], [-5.006, 2.86, 12.748], [-6.169, 4.437, 14.536], [-1.034, 7.206, 14.708], [-3.48, 5.935, 14.752], [-3.284, 3.127, 14.655], [-0.714, 4.329, 14.874], [-5.957, -1.499, 15.376], [-3.693, 0.141, 15.067], [-5.912, 1.738, 15.488], [-1.043, 1.485, 15.038], [-4.621, 4.287, 16.964], [-3.167, 6.708, 17.391], [-7.601, 4.226, 17.185], [-2.932, 1.986, 17.233], [-7.632, 0.05, 17.549], [-2.216, 0.016, 18.968], [-6.091, -2.142, 18.057], [-2.433, 4.37, 18.866], [-5.939, 2.124, 18.176], [-5.29, 4.438, 19.731], [-0.66, 6.506, 19.789], [-5.259, -0.077, 19.606], [-0.729, 2.16, 19.919], [-3.51, 6.561, 20.381], [-7.219, 4.356, 21.547], [-3.674, 2.185, 20.131], [-7.397, 0.009, 21.416], [-5.74, 2.071, 21.955], [-2.868, 4.231, 21.833], [-5.611, -1.954, 22.098], [-2.794, 0.233, 21.874]]}}], "notes_on_the_results": {"notes": ["in cell 1 one or more of the contact's atoms have at least four O neighbours, as in their oxide, which the mixed layer's thickness can miss; the barrier is that of this reacted interface", "in cell 1 the two interfaces together hold much more O than the semiconductor's formula gives, as the search could add and remove atoms; a real contact with less O to draw on could have another barrier", "at electron barriers under 0.27 eV the Fermi level is inside r²SCAN's own conduction band, whose electrons may hold the barrier up", "in its cell the two crystals have mixed, so the interface isn't abrupt: the barrier there is that of the mixed layer found, and not of the contact's own crystal and face, and the interface energy includes the heat of that reaction, as far as this thin cell and short search let it go", "the search could add or remove atoms at the chemical potentials given, as if from a reservoir, and the interface energy includes what that gained; had the two crystals been their only source, with pure elements left over, the same cells would give −0.51 J/m², or less if those elements reacted in turn", "in cell 1 the thin contact has sheared, changed its structure or lost its order, as most atoms in its middle have left its crystal's sites, and the interface energy includes what that gained"]}, "run_times": ["structure search with the learned potential PET-MAD (199 atoms): 828 s on 16 vCPUs (Intel Xeon).", "r²SCAN relaxation in our DFT code (199 atoms): 449 s on 16 vCPUs (Intel Xeon).", "r²SCAN single point in our DFT code (199 atoms): 1,331 s on 16 vCPUs (Intel Xeon)."]}